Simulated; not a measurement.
{"formula": "InSe2", "space_group": "Cmcm", "property": "optical response and colour of a metal", "method": {"name": "r²SCAN", "program": "dft", "known_error": "In our tests on 21 metals, its reflectance near 633 nm missed the measured one by 4 percentage points in the median, but by 19 to 28 in copper, TiN and AuAl₂, and in an earlier test by 38 in VN."}, "notes": ["The spectrum is that of independent particles, without local fields or spin–orbit coupling. The free electrons' damping isn't calculated, but taken as 0.1 eV. The transitions between bands are smeared by 0.1 eV, and their lifetimes, which would smooth peaks and dips, are left out.", "A reflectance is a flat surface's at normal incidence, and the colour is that of its mirror reflection in daylight. They and ε are means over polarisations. The film is free-standing and has that mean ε, and the sunlight is AM1.5G. The sphere is far smaller than the wavelength, and a value for a range is a mean over photon energy. The dip is the lowest clear local minimum from 390 to 750 nm, and its place is only rough.", "The lowest plasmon is taken as the first energy at which ε₁ rises through zero with an ε₂ under 2, or under 5 if that zero is sharp. The strongest peak of energy loss can lie far higher. Over 8 eV ε₁ often grazes zero, so the plasmon can be many eV wide, and another zero could have counted. Its energy hasn't been tested against measurement."], "caution": "Some of these results are doubtful; see the notes after them.", "values": {"unscreened_plasma_energy_of_free_electrons_eV": 3.23, "least_unscreened_plasma_energy_over_polarisations_eV": 0.7, "polarisation_of_plasmon_and_onset": "along c", "lowest_plasmon_eV": 15.95, "interband_onset_eV": 0.4, "reflectance_percent": {"450 nm": 37, "550 nm": 32, "633 nm": 32, "650 nm": 32}, "permittivity_at_633_nm": {"ε1": 8.9, "ε2": 5.1}, "dip_in_reflectance": {"wavelength_nm": 570, "reflectance_percent": 31}, "interband_ε2": {"0.5 eV": 1.8, "0.75 eV": 8.8, "1 eV": 4.6, "1.25 eV": 6.1, "1.5 eV": 5.1, "2 eV": 5.2, "3 eV": 12, "5 eV": 9.1}, "colour_CIELAB": {"L*": 63, "a*": 2, "b*": -5, "C*": 6}, "sunlight_absorbed_by_an_opaque_piece_percent": 63, "daylight_through_a_10_nm_film_percent": 49, "width_of_hyperbolic_range_eV": 0.41, "absorption_of_a_small_sphere_in_water_um2_per_um3": {"400 to 700 nm": 8.8, "700 to 1350 nm": 4.7}, "mean_interband_ε2_from_800_to_2500_nm": 5.7}, "structure": {"cell": {"a": 4.001, "b": 13.892, "c": 5.337}, "sites": [["In", "4c", 0, 0.1598, 0.25], ["Se", "4c", 0, 0.5192, 0.25], ["Se", "4c", 0, 0.7997, 0.25]], "relaxed_in": "r²SCAN", "starting_structure": "a calculated one from the Alexandria database"}, "ground_state": {"method": "r²SCAN", "program": "dft", "energy_above_hull_meV_per_atom": 77, "magnetic_order": "none"}, "notes_on_the_results": {"notes": ["The free electrons' plasma energy is 3.23 eV (1.3 along a, 0.7 along b and 5.4 along c). The plasmon is given for light polarised along c, where the crystal conducts best. That polarisation's ε₁ first rises through zero at 1.82 eV, but with an ε₂ of 7.6 that is too damped to count as a plasmon. The lowest zero that is sharp, or has little loss, is the plasmon at 15.95 eV.", "Up to 8 eV, the mean ε₂ of the transitions between bands has local peaks of 8.7 at 0.8 eV, 6.6 at 1.3 eV, 15 at 3.6 eV and 11 at 5.2 eV. For light polarised along c, the ε₂ of the transitions between bands first reaches 1 at 0.40 eV. A clear window, in which it stays under 1 just above the plasmon, is looked for only where the plasmon lies under 5 eV.", "At 633 nm, depending on the polarisation, it reflects 29% along a, 36% along b and 31% along c, a contrast of 8 points by the unrounded values.", "Between 0.5 and 5 eV, a small sphere of it in water absorbs with its most prominent peak at 4.29 eV, where its cross-section for each volume is 39 μm² per μm³ and ε is −3.3 + 6.8i for the polarisation that absorbs most. The sphere's plasmon needs ε₁ near −3.5 and a small ε₂.", "From 0.3 eV, the lowest energy that is looked at, to 0.71 eV the crystal is hyperbolic: ε₁ is negative for one polarisation and positive for another, and in both larger in size than ε₂. The loss matters least at 0.44 eV, where ε is 2.4 + 2.7i along a, 9.1 + 1.4i along b and −114 + 34i along c. Its upper end is set by the negative ε₁, and just beyond it ε is −31 + 31i along c. The next widest such range is from 0.74 to 1.05 eV.", "Its free electrons move almost only along one direction. Such a metal often opens a gap by a Peierls distortion, which needs a larger cell or less symmetry than the relaxation allows."]}, "run_times": {"this_property": ["r²SCAN single point with independent-particle optics (6 atoms, 384 k-points, 88 bands, k·p interpolation between the k-points): 71 s on 4 vCPUs (AMD EPYC)."]}}